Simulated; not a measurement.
{"formula": "Ba4SrH10", "space_group": "R-3m", "property": "spin–orbit splittings at the band edges", "method": {"name": "r²SCAN with spin–orbit coupling", "program": "dft", "known_error": "In our tests on 11 semiconductors with no atom heavier than tellurium, r²SCAN's split-off energies were typically 5% under the measured ones (in Carrier and Wei, arXiv:cond-mat/0403409), while its gaps are usually too narrow, and its spin splittings have had only one test against measurement (Sakano et al., arXiv:1205.3005)."}, "notes": ["The bands, and so the gap, were made self-consistent with spin–orbit coupling, with no atom moved.", "The crystal has an inversion, which with time reversal keeps every level twofold, so no band's spins are split.", "Coordinates of k are in the reciprocal axes of the conventional cell.", "The remaining notes are on the crystal's structure and ground state.", "The gap in r²SCAN is typically 20 to 30% too narrow, by our tests."], "structure": {"cell": {"a": 4.416, "c": 54.015}, "sites": [["Ba", "6c", 0, 0, 0.2008], ["Ba", "6c", 0, 0, 0.3976], ["Sr", "3a", 0, 0, 0], ["H", "6c", 0, 0, 0.0467], ["H", "6c", 0, 0, 0.15], ["H", "6c", 0, 0, 0.2517], ["H", "6c", 0, 0, 0.3473], ["H", "6c", 0, 0, 0.4485]], "relaxed_in": "r²SCAN", "starting_structure": "a calculated one from the Alexandria database"}, "values": {"r²SCAN_gap_without_the_coupling_eV": 1.47, "r²SCAN_gap_with_the_coupling_eV": 1.47, "valence_top_at": "Γ", "conduction_bottom_at": "zone-boundary point k = (0, 0.5, 1)", "valence_spin_splitting_meV": 0, "valence_spin_splitting_coefficient_α_eV_Å": 0, "conduction_spin_splitting_meV": 0, "conduction_spin_splitting_coefficient_α_eV_Å": 0}, "ground_state": {"method": "r²SCAN", "program": "dft", "energy_above_hull_meV_per_atom": 46, "magnetic_order": "none"}, "notes_on_the_results": {"notes": ["Without the coupling, neither edge is a threefold level that lies clear of the other bands, so no split-off energy is given."]}, "run_times": {"this_property": ["r²SCAN+SOC single point with band energies (15 atoms, 25 k-points, with a search for the band edges over many further k-points): 13 s on 16 vCPUs (Intel Xeon)."]}}